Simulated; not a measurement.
{"formula": "Ta12Sn3Bi", "space_group": "Pmmm", "property": "optical response and colour of a metal", "method": {"name": "r²SCAN", "program": "dft", "known_error": "In our tests on 21 metals, its reflectance near 633 nm missed the measured one by 4 percentage points in the median, but by 19 to 28 in copper, TiN and AuAl₂, and in an earlier test by 38 in VN."}, "notes": ["The spectrum is that of independent particles, without local fields or spin–orbit coupling. The free electrons' damping isn't calculated, but taken as 0.1 eV. The transitions between bands are smeared by 0.1 eV, and their lifetimes, which would smooth peaks and dips, are left out.", "A reflectance is a flat surface's at normal incidence, and the colour is that of its mirror reflection in daylight. They and ε are means over polarisations. The film is free-standing and has that mean ε, and the sunlight is AM1.5G. The sphere is far smaller than the wavelength, and a value for a range is a mean over photon energy.", "The lowest plasmon is taken as the first energy at which ε₁ rises through zero with an ε₂ under 2, or under 5 if that zero is sharp. The strongest peak of energy loss can lie far higher. Over 8 eV ε₁ often grazes zero, so the plasmon can be many eV wide, and another zero could have counted. Its energy hasn't been tested against measurement.", "The remaining notes are on the crystal's structure and ground state.", "r²SCAN puts grey tin, the reference for Sn, about 0.1 eV per atom too far below white tin, the metal (against the real difference in Mehl et al., arXiv:2010.07168). So a metal's formation energy can be about 0.1 eV too high for each Sn atom, as our fit to measured intermetallics also finds, with a wide scatter. That changes its energy above the hull only where elemental Sn is a competing phase."], "values": {"unscreened_plasma_energy_of_free_electrons_eV": 3.39, "polarisation_of_plasmon_and_onset": "none, as they are those of the mean ε", "lowest_plasmon_eV": 19.53, "interband_onset_eV": null, "reflectance_percent": {"450 nm": 51, "550 nm": 55, "633 nm": 56, "650 nm": 56}, "permittivity_at_633_nm": {"ε1": 5.8, "ε2": 28}, "interband_ε2": {"0.5 eV": 54, "0.75 eV": 41, "1 eV": 27, "1.25 eV": 25, "1.5 eV": 28, "2 eV": 28, "3 eV": 18, "5 eV": 13}, "colour_CIELAB": {"L*": 79, "a*": -1, "b*": 3, "C*": 3}, "sunlight_absorbed_by_an_opaque_piece_percent": 44, "daylight_through_a_10_nm_film_percent": 17, "width_of_hyperbolic_range_eV": 0.0, "absorption_of_a_small_sphere_in_water_um2_per_um3": {"400 to 700 nm": 11, "700 to 1350 nm": 4.2}, "mean_interband_ε2_from_800_to_2500_nm": 33}, "structure": {"cell": {"a": 5.309, "b": 5.308, "c": 10.606}, "sites": [["Ta", "2m", 0, 0.2511, 0], ["Ta", "2n", 0, 0.2476, 0.5], ["Ta", "2s", 0.5, 0, 0.1248], ["Ta", "2s", 0.5, 0, 0.3735], ["Ta", "4x", 0.2489, 0.5, 0.2474], ["Sn", "1f", 0.5, 0.5, 0], ["Sn", "2q", 0, 0, 0.2496], ["Bi", "1h", 0.5, 0.5, 0.5]], "relaxed_in": "r²SCAN", "starting_structure": "a guess, made by putting other elements into a structure that a learned potential had relaxed, and scaling its cell"}, "ground_state": {"method": "r²SCAN", "program": "dft", "energy_above_hull_meV_per_atom": 66, "magnetic_order": "none"}, "notes_on_the_results": {"notes": ["The mean ε₁ first rises through zero at 0.97 eV, but with an ε₂ of 29 that is too damped to count as a plasmon. The lowest zero that is sharp, or has little loss, is the plasmon at 19.53 eV.", "Up to 8 eV, the mean ε₂ of the transitions between bands has a local peak of 9.5 at 7.6 eV. It is already over 1 at 0.3 eV, the lowest energy that is looked at, so no onset is given. A clear window, in which it stays under 1 just above the plasmon, is looked for only where the plasmon lies under 5 eV.", "The absorption of a small sphere of it in water has no strong, clear peak between 0.5 and 5 eV, but rises to 41 μm² per μm³ by 5 eV. The sphere's plasmon needs ε₁ near −3.5 and a small ε₂.", "From 4.48 eV to 4.56 eV, ε₁ is negative for one polarisation and positive for another, and that is the widest of several such stretches. But to count as hyperbolic it has to be larger in size than ε₂ in both, and no such range is 0.05 eV wide. Within that stretch it comes nearest at 4.52 eV, where ε is 0.06 + 12i along a, −0.19 + 12i along b and 0.22 + 12i along c."]}, "run_times": {"this_property": ["r²SCAN single point with independent-particle optics (16 atoms, 196 k-points, 98-point k-mesh for the optics, 255 bands, k·p interpolation between the k-points): 4.4 min on 4 vCPUs (Intel Xeon)."]}}